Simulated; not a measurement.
{"formula": "La2Co2Ga2C", "space_group": "C2/m", "property": "relaxed structure and formation energy", "method": {"name": "r²SCAN", "program": "dft", "known_error": "On magnetic metals in our tests, it missed measured formation enthalpies by 0.08 eV per atom and volumes by 2% on average."}, "notes": ["A learned potential took the relaxation's first steps, and DFT finished it. No distortion of lower symmetry was looked for, except any that an order of spins or orbitals brings, so the crystal may be unstable against one.", "The hull is built from a list of measured and predicted phases of these elements, in the same method. Most of those were relaxed by a learned potential and then loosely by DFT, which in a few left the potential's cell as it was.", "In our tests the cohesive energies of 22 transition metals missed by 0.4 eV per atom on average, and a compound carries its elements' errors in proportion.", "The states at the Fermi level are averaged over about 0.1 eV.", "Our list of phases has no other structure of this formula, so none was compared.", "r²SCAN puts the magnetic metals Cr, Fe and Co too low in energy beside many of their compounds, so one that has been made can seem unstable, most of all where that element is among its competing phases. In our tests, the formation energies of CoSb, Co₂P, Zr₂Co, HfCo₂, FeGe, FeSi and Cr₃Si lay about 0.1 to 0.2 eV per atom above measured ones, but those of Pt's alloys with Cr or Fe (CrPt₃, FePt, FePt₃ and Fe₃Pt) lay about as far below.", "r²SCAN can give a metal moments that are too large, or that the real one lacks, and can choose the wrong order."], "caution": "Some of these results are doubtful; see the notes after them.", "values": {"formation_energy_eV_per_atom": -0.446, "energy_above_hull_meV_per_atom": 14, "cohesive_energy_eV_per_atom": 4.82, "band_gap_eV": 0.0, "states_at_fermi_level_per_eV_per_atom": 0.46, "unenhanced_sommerfeld_coefficient_mJ_per_K2_per_mol_of_atoms": 1.08, "density_g_per_cm3": 6.92, "volume_Å3_per_atom": 18.76, "magnetic_order": "antiferromagnetic", "kind_of_order_is_decided_in_this_method": true, "net_moment_μB_per_formula_unit": 0.0, "dimensions_of_bonding": 3, "is_polar": false, "nearest_neighbours_Å": {"Co–C": 1.76, "Co–Ga": 2.39, "La–C": 2.76}, "neighbours": {"La": "2 C at 2.76 Å (98° apart), 6 Co at 3.11 to 3.48 Å, 6 Ga at 3.21 to 3.48 Å and 4 La (1 at 3.63, 1 at 3.85 and 2 at 4.03 Å)", "Co": "1 C at 1.76 Å, 3 Ga (2 at 2.39 and 1 at 2.42 Å), 6 La at 3.11 to 3.48 Å and 2 Co at 3.21 Å", "Ga": "3 Co (2 at 2.39 and 1 at 2.42 Å), 5 La (1 at 3.21, 2 at 3.22 and 2 at 3.35 Å) and 1 Ga at 3.33 Å", "C": "2 Co at 1.76 Å (180° apart) and 4 La at 2.76 Å [CCo₂La₄ octahedron, angles 82 to 98°]"}, "lowest_mixture_of_other_formulas": [{"formula": "La2Ga3", "space_group": "Cmcm", "share_of_atoms": 0.357, "formation_energy_eV_per_atom": -0.768, "structure_is_from": "Alexandria"}, {"formula": "LaCoC2", "space_group": "Cc", "share_of_atoms": 0.286, "formation_energy_eV_per_atom": -0.307, "structure_is_from": "the Materials Project"}, {"formula": "Co", "share_of_atoms": 0.214}, {"formula": "LaGa", "space_group": "Cmcm", "share_of_atoms": 0.143, "formation_energy_eV_per_atom": -0.69, "structure_is_from": "the Materials Project"}], "energy_above_that_mixture_meV_per_atom": 14}, "structure": {"cell": {"a": 11.29, "b": 4.153, "c": 7.258, "beta": 129.5}, "sites": [["La", "4i", 0.4477, 0, 0.7062], ["Co", "4i", 0.1854, 0, 0.0859], ["Ga", "4i", 0.1818, 0, 0.7495], ["C", "2a", 0, 0, 0]], "relaxed_in": "r²SCAN", "before_relaxation": {"source": "a calculated one from the Alexandria database", "space_group": "C2/m", "cell": {"a": 11.246, "b": 4.149, "c": 7.257, "beta": 129.23}, "sites": [["La", "4i", 0.4467, 0, 0.7079], ["Co", "4i", 0.1862, 0, 0.0844], ["Ga", "4i", 0.1773, 0, 0.7408], ["C", "2a", 0, 0, 0]]}}, "notes_on_the_results": {"notes": ["The formation energy is relative to double hcp La, ferromagnetic fcc Co (lower in r²SCAN than its usual form), α-Ga and graphite.", "The relaxed crystal is itself among the listed phases, one from Alexandria.", "In its magnetic order, a distortion strains the crystal by up to 0.8% and shifts atoms by up to 0.03 Å, which is averaged out in the structure that is given."]}, "run_times": {"relaxation_and_ground_state": ["The learned potential PET-OMat, first guess at the structure, which DFT may not use (7 atoms): 10 s on 4 vCPUs (AMD EPYC).", "r²SCAN single point, 3 runs (7 atoms): from 30 s (360 k-points, light settings) to 2.8 min (72 k-points, spin-polarised) on 4 vCPUs (Intel Xeon), summing to 4.0 min.", "r²SCAN single point, 15 runs: from 21 s (7 atoms, 720 k-points) to 3.1 min (14 atoms, 360 k-points, spin-polarised) on 16 vCPUs, summing to 14 min.", "r²SCAN relaxation, 2 runs: 84 s (7 atoms, 300 k-points, 8 steps) and 4.2 min (14 atoms, 180 k-points, spin-polarised, 7 steps) on 16 vCPUs (Intel Xeon).", "r²SCAN single point with band energies (14 atoms, 360 k-points, bands at 482 k-points, spin-polarised): 4.6 min on 16 vCPUs (Intel Xeon).", "Together these used 6.7 vCPU-hours."]}}